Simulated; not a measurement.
{"formula": "V2O5", "space_group": "Pmmn", "property": "band gap", "method": {"name": "HSE06, without phonons or spin–orbit coupling, but for the values that name the coupling", "program": "dft", "known_error": "In our tests on 25 oxides of early transition metals to which it gave 2 to 4 eV, HSE06 missed the measured gap, mostly an edge of absorption, by 0.4 eV on average, and was usually too wide."}, "notes": ["HSE06's band edges were sought on its k-mesh, at points where the ground state's bands lie at or near their edges, and where its own levels pointed to a narrower gap. So a place that symmetry doesn't fix is usually taken from those bands, and is only rough.", "Coordinates of k are in the reciprocal axes of the conventional cell.", "The remaining notes are on the crystal's structure and ground state.", "A real form can lie above another if it is made at high pressure or temperature. DFT can also misrank two forms, as r²SCAN puts rutile above anatase, and hcp Co above bcc."], "caution": "The crystal's structure or ground state is in some doubt; see the notes after the results.", "structure": {"origin_choice": 2, "cell": {"a": 3.535, "b": 11.564, "c": 4.222}, "sites": [["V", "4e", 0.25, 0.1018, 0.1118], ["O", "2a", 0.25, 0.25, 0.0064], ["O", "4e", 0.25, 0.1032, 0.4852], ["O", "4e", 0.25, 0.5687, 0.9962]], "relaxed_in": "r²SCAN+rVV10", "starting_structure": "a calculated one from the Materials Project"}, "values": {"band_gap_eV": 3.26, "gap_type": "indirect", "valence_top_at": "near k = (0.47, 0, 0.5)", "conduction_bottom_at": "Γ", "least_direct_gap_eV": 3.63, "least_direct_gap_at": "zone-boundary point k = (0, 0, 0.5)", "band_gap_with_spin_orbit_eV": 3.26}, "measured": ["The measured optical gap is 2.35 eV, at an unstated temperature, from Tauc plots of absorption spectra, on a single crystal, taken here to be of the form with space group Pmmn (quoted by Gorelov et al., arXiv:2204.13580, 2022).", "A measured optical gap includes the effect of vibrations, which usually narrow it, by as much as 1 eV in the widest gaps. The exciton's binding lowers it too, and only some calculations include that. It can lie above a calculated one where the gap is indirect or forbidden, or where it is read from a Tauc plot, which depends on the kind of transition that is assumed.", "Measured: band gap 2.3 eV.", "Measured: optical gap 2.31 eV (powder, diffuse reflectance).", "Measured: optical gap 2.35 eV (layered bulk V2O5, optical measurement from earlier literature).", "Measured: smallest direct gap 2.3 eV (powder, diffuse reflectance)."], "ground_state": {"method": "r²SCAN+rVV10", "program": "dft", "energy_above_hull_meV_per_atom": 13, "band_gap_eV": 2.05, "magnetic_order": "none"}, "notes_on_the_results": {"notes": ["Spin–orbit coupling doesn't change the gap in r²SCAN on this structure, and so is taken not to change HSE06's.", "The remaining notes are on the crystal's structure and ground state.", "The crystal's relaxation began in space group Pnma with 28 atoms in the primitive cell, and ended within 0.03 Å of the higher symmetry of space group Pmmn.", "The crystal lies 13 meV per atom above another structure of this formula, one from our own calculations in space group P4/n."]}, "run_times": {"this_property": ["HSE06 single point with band energies (14 atoms, 64 k-points, bands at 3 k-points): 19 s on 16 vCPUs (AMD EPYC).", "r²SCAN single point, 2 runs (14 atoms): 6 s (48 k-points) and 12 s (224 k-points) on 4 vCPUs (AMD EPYC).", "r²SCAN single point with band energies (14 atoms, 48 k-points, bands at 97 k-points): 7 s on 16 vCPUs (AMD EPYC).", "r²SCAN single point with band energies, 2 runs (14 atoms, 48 k-points): 8 s (bands at 8 k-points) and 9 s (bands at 31 k-points) on 4 vCPUs (AMD EPYC).", "r²SCAN+SOC single point with band energies (14 atoms, 48 k-points, with a search for the band edges over many further k-points): 7 s on 16 vCPUs (AMD EPYC).", "Together these used 11 vCPU-minutes.", "Of these, the runs added for a study of the band edges with spin–orbit coupling (methods run: r²SCAN, r²SCAN+SOC) used 6.1 vCPU-minutes.", "A calculation may also rest on runs that weren't added for it."]}}